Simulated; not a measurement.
{"series": "BCl2* → BCl* + Cl*, on the clean faces of conductors", "what_changes": "the face", "about": "These values are gathered from the members' own records, and the series may have further members that aren't given here. A pair of members is compared in the methods that have both. The methods disagree on it if two put it in opposite orders, each by more than any stated margin, and it's otherwise too close to tell if one is within that margin. Signs are counted likewise. A percentage is null where the mean size is within the margin. Agreement between methods doesn't show that they're right.", "quantities": [{"quantity": "the reaction's energy, in eV", "methods_and_checks": ["Plane-wave PAW DFT. rev-vdW-DF2 made the structures and vibrations, from starts that learned potentials proposed, and r²SCAN+rVV10, optB88-vdW and RPBE are single points on those structures. optB88-vdW is close kin to rev-vdW-DF2, so their agreement shows little, and RPBE has no dispersion, so it binds large fragments too weakly. A star marks what is adsorbed. Each fragment is alone in its cell on a clean face, where a film that grows is crowded and rough. Energies are electronic, with no zero-point energy unless they say so. Against 9 binding energies of H, O and small molecules on Ru, Rh and Ir, derived from measurements, the mean absolute error was 0.33 eV (29% of the mean size) in rev-vdW-DF2, 0.49 (43%) in r²SCAN+rVV10, 0.33 (29%) in optB88-vdW and 0.29 (25%) in RPBE. In rev-vdW-DF2, all of them were too strong. RPBE's error is mostly that of NH₃ and two alkanes, which it binds too weakly or not at all. In rev-vdW-DF2, 7 differences between them of over 0.2 eV (0.61 on average) were 25% off, and 100% had the right sign. So rev-vdW-DF2 missed our pass mark (0.2 eV and 25%, with differences under 50% off and 85% right in sign). Trends between faces are barely tested. No measured case had a halogen, a precursor or a large ligand, or was on Mo or a compound."], "members": [{"member": "Co(0001)", "rev-vdW-DF2": -0.94, "r²SCAN+rVV10": -0.95, "optB88-vdW": -0.95, "RPBE": -0.99}, {"member": "Cu(111)", "rev-vdW-DF2": -0.41, "r²SCAN+rVV10": -0.62, "optB88-vdW": -0.38, "RPBE": -0.38}, {"member": "Ir(111)", "rev-vdW-DF2": -0.73, "r²SCAN+rVV10": -0.86, "optB88-vdW": -0.67, "RPBE": -0.69}, {"member": "Mo(110)", "rev-vdW-DF2": -1.14, "r²SCAN+rVV10": -1.24, "optB88-vdW": -1.17, "RPBE": -1.27}, {"member": "Mo(111)", "rev-vdW-DF2": -1.36, "r²SCAN+rVV10": -1.56, "optB88-vdW": -1.28, "RPBE": -1.26}, {"member": "Ni(111)", "rev-vdW-DF2": -0.95, "r²SCAN+rVV10": -1.01, "optB88-vdW": -0.93, "RPBE": -0.94}, {"member": "Rh(100)", "rev-vdW-DF2": -1.22, "r²SCAN+rVV10": -1.39, "optB88-vdW": -1.14, "RPBE": -1.15}, {"member": "Rh(111)", "rev-vdW-DF2": -0.91, "r²SCAN+rVV10": -1.03, "optB88-vdW": -0.87, "RPBE": -0.92}, {"member": "Rh(211)", "rev-vdW-DF2": -1.23, "r²SCAN+rVV10": -1.35, "optB88-vdW": -1.19, "RPBE": -1.38}, {"member": "Ru(0001)", "rev-vdW-DF2": -1.06, "r²SCAN+rVV10": -1.08, "optB88-vdW": -1.07, "RPBE": -1.12}, {"member": "W(110)", "rev-vdW-DF2": -1.19, "r²SCAN+rVV10": -1.31, "optB88-vdW": -1.2, "RPBE": -1.31}], "agreement": {"margin": 0.05, "all methods but RPBE": {"on_each_member's_sign": {"agree": 11, "disagree": 0}, "on_each_pair's_order": {"agree": 45, "disagree": 2, "too_close_to_tell": 8}}, "all methods": {"on_each_member's_sign": {"agree": 11, "disagree": 0}, "on_each_pair's_order": {"agree": 41, "disagree": 4, "too_close_to_tell": 10}}, "r²SCAN+rVV10 against rev-vdW-DF2": {"on_each_member's_sign": {"agree": 11, "disagree": 0}, "on_each_pair's_order": {"agree": 47, "disagree": 0, "too_close_to_tell": 8}, "mean_difference": -0.115, "mean_absolute_difference_as_percent_of_the_mean_size": 11.3, "mean_absolute_difference_in_changes_between_members_as_percent_of_their_mean_size": 25.2}, "optB88-vdW against rev-vdW-DF2": {"on_each_member's_sign": {"agree": 11, "disagree": 0}, "on_each_pair's_order": {"agree": 46, "disagree": 0, "too_close_to_tell": 9}, "mean_difference": 0.0264, "mean_absolute_difference_as_percent_of_the_mean_size": 3.7, "mean_absolute_difference_in_changes_between_members_as_percent_of_their_mean_size": 14.8}, "RPBE against rev-vdW-DF2": {"on_each_member's_sign": {"agree": 11, "disagree": 0}, "on_each_pair's_order": {"agree": 43, "disagree": 2, "too_close_to_tell": 10}, "mean_difference": -0.0245, "mean_absolute_difference_as_percent_of_the_mean_size": 6.9, "mean_absolute_difference_in_changes_between_members_as_percent_of_their_mean_size": 33.1}}}, {"quantity": "the barrier, as the rise from the reactants to the highest of them, the top and the products, in eV", "methods_and_checks": ["Plane-wave PAW DFT. rev-vdW-DF2 made the structures and vibrations, from starts that learned potentials proposed, and r²SCAN+rVV10, optB88-vdW and RPBE are single points on those structures. optB88-vdW is close kin to rev-vdW-DF2, so their agreement shows little, and RPBE has no dispersion, so it binds large fragments too weakly. A star marks what is adsorbed. Each fragment is alone in its cell on a clean face, where a film that grows is crowded and rough. Energies are electronic, with no zero-point energy unless they say so. Against 15 barriers of small molecules on Ru, Rh, Ir and NiAl, derived from measurements (three are those of functionals that match molecular beams, one of them RPBE), the mean absolute error was 0.41 eV (46% of the mean size) in rev-vdW-DF2, 0.50 (55%) in r²SCAN+rVV10, 0.35 (39%) in optB88-vdW and 0.16 (18%) in RPBE. On average rev-vdW-DF2 put the 7 from the gas 0.56 eV (77%) too low, the 5 splittings on the surface 0.29 eV (31%) too low and the 3 recombinations 0.28 eV (22%) too high. In rev-vdW-DF2, 29 differences between them of over 0.2 eV (0.87 on average) were 58% off, and 86% had the right sign. So rev-vdW-DF2 missed our pass mark (0.2 eV and 25%, with differences under 50% off and 85% right in sign). RPBE met it. Trends between faces are barely tested. No measured case had a halogen, a precursor or a large ligand, or was on Mo or a silicide."], "members": [{"member": "Co(0001)", "note": "The saddle's mode hardly changes the reacting Cl–B distance, so it's mainly another motion, such as a turn, a slide or an approach to the slab. On a rigid slab the saddle has no imaginary mode, so its lowest one is left out of the rates.", "rev-vdW-DF2": 0.02, "r²SCAN+rVV10": 0.0, "optB88-vdW": 0.02, "RPBE": 0.03}, {"member": "Cu(111)", "rev-vdW-DF2": 0.23, "r²SCAN+rVV10": 0.15, "optB88-vdW": 0.26, "RPBE": 0.3}, {"member": "Ir(111)", "rev-vdW-DF2": 0.11, "r²SCAN+rVV10": 0.11, "optB88-vdW": 0.09, "RPBE": 0.08}, {"member": "Mo(110)", "rev-vdW-DF2": 0.06, "r²SCAN+rVV10": 0.06, "optB88-vdW": 0.05, "RPBE": 0.06}, {"member": "Mo(111)", "rev-vdW-DF2": 0.08, "r²SCAN+rVV10": 0.1, "optB88-vdW": 0.09, "RPBE": 0.13}, {"member": "Ni(111)", "rev-vdW-DF2": 0.09, "r²SCAN+rVV10": 0.15, "optB88-vdW": 0.11, "RPBE": 0.1}, {"member": "Rh(100)", "note": "In DFT a rough band between a minimum of the reactants and one of the products showed no saddle above both, so the top is the highest minimum on it.", "rev-vdW-DF2": 0.26, "r²SCAN+rVV10": 0.29, "optB88-vdW": 0.21, "RPBE": 0.2}, {"member": "Rh(111)", "rev-vdW-DF2": 0.19, "r²SCAN+rVV10": 0.2, "optB88-vdW": 0.18, "RPBE": 0.13}, {"member": "Rh(211)", "rev-vdW-DF2": 0.0, "r²SCAN+rVV10": 0.0, "optB88-vdW": 0.0, "RPBE": 0.0}, {"member": "Ru(0001)", "rev-vdW-DF2": 0.03, "r²SCAN+rVV10": 0.03, "optB88-vdW": 0.04, "RPBE": 0.08}, {"member": "W(110)", "rev-vdW-DF2": 0.06, "r²SCAN+rVV10": 0.06, "optB88-vdW": 0.04, "RPBE": 0.05}], "agreement": {"margin": 0.05, "all methods but RPBE": {"on_each_member's_sign": {"agree": 6, "disagree": 0, "too_close_to_tell": 5}, "on_each_pair's_order": {"agree": 27, "disagree": 0, "too_close_to_tell": 28}}, "all methods": {"on_each_member's_sign": {"agree": 6, "disagree": 0, "too_close_to_tell": 5}, "on_each_pair's_order": {"agree": 22, "disagree": 1, "too_close_to_tell": 32}}, "r²SCAN+rVV10 against rev-vdW-DF2": {"on_each_member's_sign": {"agree": 8, "disagree": 0, "too_close_to_tell": 3}, "on_each_pair's_order": {"agree": 31, "disagree": 0, "too_close_to_tell": 24}, "mean_difference": 0.00182, "mean_absolute_difference_as_percent_of_the_mean_size": 19.5, "mean_absolute_difference_in_changes_between_members_as_percent_of_their_mean_size": 35.6}, "optB88-vdW against rev-vdW-DF2": {"on_each_member's_sign": {"agree": 6, "disagree": 0, "too_close_to_tell": 5}, "on_each_pair's_order": {"agree": 31, "disagree": 0, "too_close_to_tell": 24}, "mean_difference": -0.00364, "mean_absolute_difference_as_percent_of_the_mean_size": 15.9, "mean_absolute_difference_in_changes_between_members_as_percent_of_their_mean_size": 25.5}, "RPBE against rev-vdW-DF2": {"on_each_member's_sign": {"agree": 7, "disagree": 0, "too_close_to_tell": 4}, "on_each_pair's_order": {"agree": 27, "disagree": 0, "too_close_to_tell": 28}, "mean_difference": 0.00273, "mean_absolute_difference_as_percent_of_the_mean_size": 31.0, "mean_absolute_difference_in_changes_between_members_as_percent_of_their_mean_size": 50.2}}}]}